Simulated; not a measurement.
{"formula": "NaICl6", "space_group": "C2/c", "property": "relaxed structure and formation energy", "method": {"name": "r²SCAN+rVV10", "program": "dft"}, "notes": ["The values with spin–orbit coupling rest on a further run, with no atom moved. All the others leave it out.", "The hull is built from a list of measured and predicted phases of these elements, in the same method. Most of those were relaxed by a learned potential and then loosely by DFT, which in a few left the potential's cell as it was.", "A label such as Cl1 counts that element's sites, in the structure's order.", "The formation energy is relative to bcc Na, solid I₂ and Cl₂ molecules.", "Our list of phases has no other structure of this formula, so none was compared.", "The gap of a halide in r²SCAN+rVV10 is typically 25 to 35% too narrow, by our tests.", "With spin–orbit coupling a gap in r²SCAN+rVV10 is usually too narrow, so it needn't be nearer the real one than the gap without."], "caution": "Some of these results are doubtful; see the notes after them.", "values": {"formation_energy_eV_per_atom": -0.736, "energy_above_hull_meV_per_atom": 30, "cohesive_energy_eV_per_atom": 2.04, "band_gap_eV": 2.26, "gap_is_direct": false, "least_direct_gap_eV": 2.51, "density_g_per_cm3": 2.76, "volume_Å3_per_atom": 27.24, "magnetic_order": "none", "formation_energy_with_spin_orbit_eV_per_atom": -0.729, "band_gap_with_spin_orbit_eV": 2.1, "least_direct_gap_with_spin_orbit_eV": 2.21, "dimensions_of_bonding": 3, "is_polar": false, "nearest_neighbours_Å": {"I–Cl": 2.48, "Na–Cl": 2.91}, "neighbours": {"Na": "8 Cl (6 at 2.91 to 2.94 and 2 at 3.58 Å) [2 more Cl at 3.89 Å]", "I": "6 Cl (2 at 2.48, 2 at 2.49 and 2 at 2.52 Å) [ICl₆ octahedron]", "Cl1": "1 I at 2.48 Å and 1 Na at 2.92 Å", "Cl2": "1 I at 2.52 Å and 2 Na at 2.94 and 3.58 Å", "Cl3": "1 I at 2.49 Å and 1 Na at 2.91 Å"}, "shortest_distances_of_other_pairs_Å": {"Na–I": 3.86}, "lowest_mixture_of_other_formulas": [{"formula": "ICl3", "space_group": "P-1", "share_of_atoms": 0.5, "formation_energy_eV_per_atom": -0.355, "structure_is_from": "the Materials Project"}, {"formula": "Cl2", "space_group": "Cmce", "share_of_atoms": 0.25, "formation_energy_eV_per_atom": -0.207, "structure_is_from": "the Materials Project"}, {"formula": "NaCl", "space_group": "Fm-3m", "share_of_atoms": 0.25, "formation_energy_eV_per_atom": -2.147, "structure_is_from": "the Materials Project"}], "energy_above_that_mixture_meV_per_atom": 30}, "structure": {"cell": {"a": 9.714, "b": 7.886, "c": 11.527, "beta": 99.25}, "sites": [["Na", "4e", 0, 0.533, 0.25], ["I", "4c", 0.25, 0.25, 0], ["Cl", "8f", 0.0166, 0.1638, 0.8977], ["Cl", "8f", 0.1691, 0.2426, 0.1967], ["Cl", "8f", 0.177, 0.4486, 0.4706]], "relaxed_in": "r²SCAN+rVV10", "before_relaxation": {"source": "a calculated one from the Alexandria database", "space_group": "C2/c", "cell": {"a": 10.882, "b": 8.218, "c": 11.74, "beta": 93.5}, "sites": [["Na", "4e", 0, 0.5461, 0.25], ["I", "4c", 0.25, 0.25, 0], ["Cl", "8f", 0.0636, 0.1575, 0.8816], ["Cl", "8f", 0.1287, 0.253, 0.176], ["Cl", "8f", 0.1861, 0.4629, 0.4559]]}}, "notes_on_the_results": {"notes": ["DFT reaches this structure both by itself and after a learned potential has taken the relaxation's first steps. No distortion of lower symmetry was looked for, except any that an order of spins or orbitals brings, so the crystal may be unstable against one.", "The crystal's relaxation moved far from the starting structure.", "Through its 8 Cl, Na shares faces with 2 I, and corners with 4 Na and 2 I. Through its 6 Cl, I shares faces with 2 Na, and corners with 2 Na.", "No moments survive from a start with parallel spins.", "The band gap is indirect, from Γ to the zone-boundary point k = (1, 0, 0). The least direct gap lies at Γ. Here k is in the reciprocal axes of the conventional cell."], "on_the_method": {"known_error": "On compounds with a large volume per atom in our tests, it missed measured formation enthalpies by 0.06 eV per atom and volumes by 1.7% on average. Its competing phases and elements may have used any of our builds. Put on one zero, their energies agreed within 0.13 meV per atom in nine of ten, but about one magnetic run in fifty ended in another state."}}, "run_times": {"relaxation_and_ground_state": ["The learned potential PET-MAD, first guess at the structure, which DFT may not use (16 atoms): 18 s on 4 vCPUs (AMD EPYC).", "r²SCAN+rVV10 single point, 2 runs (16 atoms): 11 s (96 k-points) and 13 s (24 k-points, spin-polarised) on 16 vCPUs (Intel Xeon).", "r²SCAN+rVV10 single point, 2 runs (16 atoms): 16 s (16 k-points) and 29 s (18 k-points, spin-polarised) on 4 vCPUs (Intel Xeon).", "r²SCAN+rVV10 relaxation, 3 runs (16 atoms): from 7 s (16 k-points, 2 steps) to 25 s (16 k-points, 7 steps) on 16 vCPUs (Intel Xeon), summing to 43 s.", "r²SCAN+rVV10 single point with band energies, 2 runs (16 atoms, 24 k-points): 12 s (bands at 32 k-points) and 26 s (bands at 51 k-points) on 16 vCPUs (Intel Xeon).", "r²SCAN+rVV10+SOC single point with band energies, 2 runs (16 atoms, 16 k-points): 15 s (bands at 11 k-points) and 25 s (with a search for the band edges over many further k-points) on 16 vCPUs (Intel Xeon).", "Together these used 43 vCPU-minutes."]}}